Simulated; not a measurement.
{"series": "Loss of NCMe from MCl2(NCMe) as a neutral molecule, in the gas", "what_changes": "the central atom, M", "about": "These values are gathered from the members' own records, and the series may have further members that aren't given here. A pair of members is compared in the methods that have both. The methods disagree on it if two put it in opposite orders, each by more than any stated margin, and it's otherwise too close to tell if one is within that margin. Signs are counted likewise. A percentage is null where the mean size is within the margin. Agreement between methods doesn't show that they're right.", "quantities": [{"quantity": "the reaction's enthalpy at 298 K, in kJ/mol", "methods_and_checks": ["Single points, in Gaussian bases, on PBE0-D3(BJ) structures, with shared vibrational and spin–orbit terms. CCSD(T) is in a triple-zeta basis, with MP2's correction to quadruple zeta. A member may never have been made. The check that follows covers only the members that are marked as within it. On 25 measured binding enthalpies of neutral ligands (mostly CO on transition metals, and amines and ethers on group 13), ωB97M-V is off by a mean of 13 kJ/mol (12%), and misses the marks that were set beforehand."], "members": [{"member": "CoCl2(NCMe)", "note": "It's within the check. ", "ωB97M-V": 75.1, "PBE0-D3(BJ)": 81.9, "r²SCAN-D4": 84.9, "ωB97M(2)": 79.1, "CCSD(T)": 82.5}, {"member": "NiCl2(NCMe)", "note": "It's within the check. The DFT code warned of NiCl2 in CCSD(T) (reference not lowest), so that method's value is less sure.", "ωB97M-V": 86.2, "PBE0-D3(BJ)": 89.1, "r²SCAN-D4": 91.3, "ωB97M(2)": 89.4, "CCSD(T)": 90.2}, {"member": "ZnCl2(NCMe)", "ωB97M-V": 56.5, "PBE0-D3(BJ)": 57.6, "r²SCAN-D4": 60.7, "ωB97M(2)": 58.7, "CCSD(T)": 61.9}, {"member": "SiCl2(NCMe)", "ωB97M-V": 36.9, "PBE0-D3(BJ)": 49.9, "r²SCAN-D4": 50.5, "ωB97M(2)": 37.6, "CCSD(T)": 34.2}, {"member": "GeCl2(NCMe)", "ωB97M-V": 42.8, "PBE0-D3(BJ)": 45.2, "r²SCAN-D4": 45.2, "ωB97M(2)": 42.6, "CCSD(T)": 39.1}, {"member": "SnCl2(NCMe)", "ωB97M-V": 57.8, "PBE0-D3(BJ)": 57.4, "r²SCAN-D4": 59.6, "ωB97M(2)": 54.9, "CCSD(T)": 53.1}], "agreement": {"margin": 4.0, "all methods": {"on_each_member's_sign": {"agree": 6, "disagree": 0}, "on_each_pair's_order": {"agree": 13, "disagree": 1, "too_close_to_tell": 1}}, "PBE0-D3(BJ) against ωB97M-V": {"on_each_member's_sign": {"agree": 6, "disagree": 0}, "on_each_pair's_order": {"agree": 13, "disagree": 1, "too_close_to_tell": 1}, "mean_difference": 4.3, "mean_absolute_difference_as_percent_of_the_mean_size": 7.5, "mean_absolute_difference_in_changes_between_members_as_percent_of_their_mean_size": 24.5}, "r²SCAN-D4 against ωB97M-V": {"on_each_member's_sign": {"agree": 6, "disagree": 0}, "on_each_pair's_order": {"agree": 13, "disagree": 1, "too_close_to_tell": 1}, "mean_difference": 6.15, "mean_absolute_difference_as_percent_of_the_mean_size": 10.4, "mean_absolute_difference_in_changes_between_members_as_percent_of_their_mean_size": 23.8}, "ωB97M(2) against ωB97M-V": {"on_each_member's_sign": {"agree": 6, "disagree": 0}, "on_each_pair's_order": {"agree": 14, "disagree": 0, "too_close_to_tell": 1}, "mean_difference": 1.17, "mean_absolute_difference_as_percent_of_the_mean_size": 3.7, "mean_absolute_difference_in_changes_between_members_as_percent_of_their_mean_size": 13.4}, "CCSD(T) against ωB97M-V": {"on_each_member's_sign": {"agree": 6, "disagree": 0}, "on_each_pair's_order": {"agree": 14, "disagree": 0, "too_close_to_tell": 1}, "mean_difference": 0.95, "mean_absolute_difference_as_percent_of_the_mean_size": 7.9, "mean_absolute_difference_in_changes_between_members_as_percent_of_their_mean_size": 27.4}}}, {"quantity": "the length of the bond that breaks, in Å", "methods_and_checks": ["Relaxed in PBE0-D3(BJ), in the DFT code. On 33 measured gas-phase bond lengths, PBE0-D3(BJ) is off by a mean of 0.009 Å (0.5%), and passes the marks that were set beforehand."], "members": [{"member": "CoCl2(NCMe)", "PBE0-D3(BJ)": 2.008}, {"member": "NiCl2(NCMe)", "PBE0-D3(BJ)": 1.965}, {"member": "ZnCl2(NCMe)", "PBE0-D3(BJ)": 2.105}, {"member": "SiCl2(NCMe)", "PBE0-D3(BJ)": 1.999}, {"member": "GeCl2(NCMe)", "PBE0-D3(BJ)": 2.286}, {"member": "SnCl2(NCMe)", "PBE0-D3(BJ)": 2.507}]}]}